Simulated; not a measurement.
{"formula": "Zr4RhCd", "space_group": "P4/mmm", "property": "plasma frequency and Fermi velocity", "method": {"name": "r²SCAN", "program": "The DFT code and BoltzTraP2 26.3.1", "known_error": "In our tests on 28 metals, its plasma frequencies missed the measured ones by 13% in the median and were mostly too high, most of all in the magnets Fe and FeSn, at 1.7 and 2.6 times the measured."}, "notes": ["BoltzTraP2 interpolated the bands from 164 irreducible k-points. The sums over the Fermi surface are at 300 K, without spin–orbit coupling. The plasma frequency is Drude's, unscreened. All electrons are taken to have one mean free path λ, which isn't calculated. Correlations that make electrons heavier are left out."], "structure": {"cell": {"a": 3.317, "c": 11.425}, "sites": [["Zr", "2g", 0, 0, 0.3224], ["Zr", "2h", 0.5, 0.5, 0.142], ["Rh", "1a", 0, 0, 0], ["Cd", "1d", 0.5, 0.5, 0.5]], "relaxed_in": "r²SCAN", "starting_structure": "a calculated one from the Open Quantum Materials Database"}, "values": {"plasma_frequency_eV": 3.61, "rms_fermi_velocity_1e5_m_per_s": 3.97, "resistivity_times_mean_free_path_1e-16_ohm_m2": 16.2, "lowest_plasma_frequency_eV": 2.54, "highest_plasma_frequency_eV": 4.04, "resistivity_times_mean_free_path_along_best_axis_1e-16_ohm_m2": 12.9, "resistivity_times_mean_free_path_along_worst_axis_1e-16_ohm_m2": 34.0}, "ground_state": {"method": "r²SCAN", "program": "dft", "energy_above_hull_meV_per_atom": 0, "magnetic_order": "none"}, "notes_on_the_results": {"notes": ["The plasma frequency is 4.04 eV in the ab plane and 2.54 along c, with a root mean square of 3.61. On their own k-mesh, these sums have 0.66 states per eV and atom at the Fermi level.", "The resistivity times λ is 12.9 × 10⁻¹⁶ Ω m² in the ab plane and 34.0 along c, with a harmonic mean of 16.2."]}, "run_times": {"this_property": ["r²SCAN single point with band energies, 2 runs (6 atoms, 392 k-points): 14 s (bands at 72 k-points) and 18 s (bands at 164 k-points) on 4 vCPUs (Intel Xeon).", "r²SCAN single point with band energies (6 atoms, 392 k-points, bands at 320 k-points): 14 s on 16 vCPUs (Intel Xeon).", "BoltzTraP2, band interpolation and Boltzmann transport, 2 runs (6 atoms, 5 bands): 3 s (72 irreducible k-points) and 4 s (164 irreducible k-points) on 4 vCPUs (Intel Xeon).", "Together these used 6.3 vCPU-minutes."]}}